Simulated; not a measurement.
{"formula": "C20H24N2O14Rb2", "space_group": "P-1", "property": "surface energy and band edges", "of": {"face": "(1 -1 1)", "termination": "H (out of HO2), with half a plane of H at 0.73 Å, HO at 0.95 Å, HO at 1.16 Å, 2 O (out of HO2) at 1.42 Å and H at 1.56 Å beneath it as cut"}, "method": {"name": "r²SCAN+rVV10 on a slab, with HSE06 for the band edges that are marked so", "program": "dft", "known_error": "In our tests on ten faces, ionisation energies were on average 0.4 eV off in HSE06 and 0.8 in r²SCAN, and up to 1.1 and 1.7 too low (MgO), and seven faces' affinities 0.3 and 0.4 eV off on average, and up to 0.9 and 1.2; the surface energy is untested."}, "notes": ["The band edges are the crystal's own, and leave out the face's states in the gap.", "Layers, chains or molecules can stay where the learned potential left them, with forces under the limit, so the outer atoms' moves are unsure.", "The cut isn't flat, but goes round some atoms.", "The slab is bare and stoichiometric. A learned potential (PET-OMat) chose its cut and starting positions, from which r²SCAN+rVV10 relaxed it, with its middle held. A reconstruction may have been missed.", "The remaining notes are on the crystal's structure and ground state.", "The gap in r²SCAN+rVV10 is typically 20 to 30% too narrow, by our tests."], "caution": "Some of these results are doubtful; see the notes after them.", "structure": {"cell": {"a": 5.821, "b": 6.591, "c": 17.419, "alpha": 96.84, "beta": 92.44, "gamma": 115.51}, "sites": [["Rb", "2i", 0.1212, 0.2128, 0.3991], ["C", "2i", 0.0677, 0.1383, 0.1034], ["C", "2i", 0.0665, 0.0001, 0.9669], ["C", "2i", 0.0694, 0.8665, 0.8271], ["C", "2i", 0.3145, 0.7678, 0.3364], ["C", "2i", 0.3279, 0.2747, 0.1073], ["C", "2i", 0.3309, 0.1408, 0.9724], ["C", "2i", 0.4592, 0.2769, 0.0418], ["C", "2i", 0.4714, 0.1397, 0.9043], ["C", "2i", 0.4754, -0.0037, 0.7689], ["C", "2i", 0.4952, 0.806, 0.2736], ["O", "2i", 0.0409, 0.2355, 0.2369], ["O", "2i", 0.1194, 0.8019, 0.3242], ["O", "2i", 0.1303, 0.3601, 0.8262], ["O", "2i", 0.1934, 0.3073, 0.5641], ["O", "2i", 0.2986, 0.7381, 0.0933], ["O", "2i", 0.3515, 0.7599, 0.5589], ["O", "2i", 0.3606, 0.6938, 0.3957], ["N", "2i", 0.3348, 0.9929, 0.8371], ["H", "2i", -0.0157, 0.3342, 0.8554], ["H", "2i", 0.0528, 0.309, 0.7724], ["H", "2i", 0.0786, 0.279, 0.6059], ["H", "2i", 0.2867, 0.5957, 0.5602], ["H", "2i", 0.351, 0.3005, 0.5843], ["H", "2i", 0.3192, 0.1757, 0.7028], ["H", "2i", 0.3454, 0.7687, 0.5035], ["H", "2i", 0.3379, 0.9888, 0.211], ["H", "2i", 0.3369, 0.616, 0.9544], ["H", "2i", 0.3697, 0.8334, 0.7315], ["H", "2i", 0.4346, 0.3798, 0.1611], ["H", "2i", 0.411, 0.6481, 0.232]], "relaxed_in": "r²SCAN+rVV10", "starting_structure": "a measured one from the Crystallography Open Database", "slab": {"atoms": 248, "thickness_A": 20.1, "surface_cell": {"a": 6.65, "b": 17.87, "gamma": 85.7}}}, "values": {"surface_energy_J_per_m2": 0.29, "ionisation_energy_eV": 5.67, "electron_affinity_eV": 3.7, "ionisation_energy_hse06_eV": 5.99, "electron_affinity_hse06_eV": 3.44, "gap_at_face_eV": 1.64, "filled_surface_states_above_valence_top_eV": 0.2, "empty_surface_states_below_conduction_bottom_eV": 0.13, "tensile_surface_stress_averaged_over_directions_N_per_m": 0.2, "outer_atoms_move_out_from_slab_middle_A": {"H": 0.2}}, "ground_state": {"method": "r²SCAN+rVV10", "program": "dft", "energy_above_hull_meV_per_atom": 116, "magnetic_order": "none"}, "notes_on_the_results": {"notes": ["Relaxing moves H atoms by up to 1.5 Å, so the values are of a face that has rearranged, and may no longer end as it was cut.", "The cut breaks 3.4 Rb–O (2.86 to 3.05 Å) bonds per nm², besides 1.7 Rb–O (3.28 Å) contacts and 5.1 H···O (1.68 to 1.82 Å) hydrogen bonds, for the two new faces together.", "Another cut of this face gives 0.24 J/m²."]}, "run_times": {"this_property": ["The learned potential PET-OMat, first guess at the structure, which DFT may not use (62 atoms): 40 s on 4 vCPUs (AMD EPYC).", "The learned potential PET-OMat, screening and relaxations of candidate slabs, 5 runs: from 13 s (at most 128 atoms) to 28 min (at most 200 atoms, 10 faces) on 16 vCPUs, summing to 57 min.", "r²SCAN+rVV10 relaxation in a fixed cell, 8 runs (cell with vacuum): from 41 s (186 atoms, 3 k-points, 9 steps) to 6.7 min (248 atoms, 3 k-points, 18 steps) on 16 vCPUs, summing to 20 min.", "r²SCAN+rVV10 single point, 15 runs: from 9 s (62 atoms, 6 k-points, cell with vacuum) to 3.3 min (248 atoms, 8 k-points, cell with vacuum) on 16 vCPUs, summing to 16 min.", "r²SCAN+rVV10 single point with band energies, 6 runs: from 22 s (62 atoms, 16 k-points, bands at 1 k-point) to 6.9 min (248 atoms, 8 k-points, bands at 17 k-points, cell with vacuum) on 16 vCPUs, summing to 14 min.", "HSE06 single point with band energies (62 atoms, 16 k-points, bands at 2 k-points): 58 s on 32 vCPUs (Intel Xeon).", "HSE06 single point, 4 runs (cell with vacuum): from 48 s (62 atoms, 6 k-points) to 2.9 min (186 atoms, 2 k-points) on 16 vCPUs (Intel Xeon), summing to 8.4 min.", "Together these used 31 vCPU-hours.", "These runs were for 4 cuts of its faces together."]}}